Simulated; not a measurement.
{"formula": "Mg3Fe2Si3O12", "space_group": "Ia-3d", "property": "electric field gradients and quadrupole couplings", "method": {"name": "r²SCAN+U (U = 2.5 eV on Fe)", "program": "dft", "known_error": "In our tests on 74 crystals, none a known magnet or with a U, 83 quadrupole couplings lay typically 10% from the measured ones, but small ones can be far off, and in four salts with nearly degenerate d orbitals Fe's Mössbauer splittings were mostly 1.6 to 3 times too large."}, "notes": ["The gradients are for atoms at rest. Vzz is the tensor's principal value of largest size. A coupling is the size of eQVzz/h, for the isotope's tabulated quadrupole moment Q (Stone, IAEA, INDC(NDS)-0833, 2021).", "The gradients are those of the magnetic state, whose order, uneven filling of the orbitals or slight distortion can give a site a gradient or an asymmetry that the structure's symmetry forbids. Where it makes a site's atoms differ, the largest is given. An NQR line leaves out the hyperfine field of that order, which would split it.", "The remaining notes are on the crystal's structure and ground state.", "In our tests on oxides, the gap in r²SCAN with a U missed measured ones by 0.5 eV on average, and was about as often too wide as too narrow.", "r²SCAN+U can choose the wrong magnetic order, or give one to a crystal that really has none."], "structure": {"cell": {"a": 11.67}, "sites": [["Mg", "24c", 0.125, 0, 0.25], ["Fe", "16a", 0, 0, 0], ["Si", "24d", 0.375, 0, 0.25], ["O", "96h", 0.0343, 0.0551, 0.6581]], "relaxed_in": "r²SCAN+U (U = 2.5 eV on Fe)", "starting_structure": "a calculated one from the Materials Project"}, "values": {"sites": {"Mg": {"Vzz_1e21_V_per_m2": -0.93, "asymmetry": 0.17, "Vzz_axis": "along ⟨100⟩", "isotope": "25Mg", "quadrupole_coupling_size_MHz": 4.47, "highest_NQR_line_MHz": 1.33}, "Fe": {"Vzz_1e21_V_per_m2": 0.76, "asymmetry": 0.02}, "Si": {"Vzz_1e21_V_per_m2": -2.08, "asymmetry": 0.0}, "O": {"Vzz_1e21_V_per_m2": 5.36, "asymmetry": 0.44, "isotope": "17O", "quadrupole_coupling_size_MHz": 3.32, "highest_NQR_line_MHz": 0.961}}}, "ground_state": {"method": "r²SCAN+U", "program": "dft", "energy_above_hull_meV_per_atom": 70, "magnetic_order": "antiferromagnetic"}, "run_times": {"this_property": ["r²SCAN+U single point with electric field gradients (80 atoms, 4×4×4 k-mesh, spin-polarised): 2.8 min on 16 vCPUs (Intel Xeon)."]}}